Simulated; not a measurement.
{"formula": "Bi2O3", "space_group": "Pbcn", "property": "Bader charges", "method": {"name": "r²SCAN, with Bader's analysis of the density", "program": "our DFT code", "known_error": "In our tests on over 100 crystals, our DFT code's and VASP's mean charges of an element differed by 0.01 e in the median, and by about 0.3 e at most, in perchlorates, where our DFT code's match a calculation with all the electrons."}, "notes": ["Sites are numbered by element in the order of the structure's list, and are given only where an element's atoms differ by 0.05 e or more.", "A Bader charge is not an oxidation state: in a salt it's usually smaller, and in an alloy it also counts how the atoms share the space.", "Our own script averages the atoms' charges, and gives any maximum of the density on a bond between two like atoms of a non-metal or metalloid to those atoms.", "The values leave out spin–orbit coupling.", "The remaining notes are on the crystal's structure and ground state.", "With spin–orbit coupling a gap in r²SCAN is usually too narrow, so it needn't be nearer the real one than the gap without."], "values": {"mean_charges_e": {"Bi": 1.86, "O": -1.24}, "charges_of_unlike_sites_e": {"O1": -1.27, "O2": -1.22}, "mean_basin_volumes_Å3": {"Bi": 22.5, "O": 14.4}}, "structure": {"cell": {"a": 12.097, "b": 5.287, "c": 5.511}, "sites": [["Bi", "8d", 0.1248, 0.2052, 0.0533], ["O", "4c", 0, 0.9538, 0.25], ["O", "8d", 0.2006, 0.1166, 0.4098]], "relaxed_in": "r²SCAN", "starting_structure": "a calculated one from the Alexandria database"}, "ground_state": {"method": "r²SCAN", "program": "our DFT code", "energy_above_hull_meV_per_atom": 6, "magnetic_order": "none"}, "notes_on_the_results": {"notes": ["The remaining notes are on the crystal's structure and ground state.", "The crystal lies 6 meV per atom above another structure of this formula, a measured one (COD 1526458) in space group P2_1/c.", "Without spin–orbit coupling, a wide gap in r²SCAN of an oxide of Bi is typically within about 10% of the measured edge of absorption."]}, "run_times": {"this_property": ["Our DFT code, r²SCAN single point with Bader charges (20 atoms, 147 k-points): 11 s on 16 vCPUs (AMD EPYC)."]}}